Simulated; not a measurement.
{"formula": "C2H4N4O3S", "space_group": "P2_1/c", "property": "band gap", "method": {"name": "HSE06, without phonons or spin–orbit coupling, but for the values that name the coupling", "program": "dft", "known_error": "In our tests on crystals of molecules or rare-gas atoms, HSE06's gap was 2 to 4.6 eV narrower than our G₀W₀'s and 3.8 narrower than one measured band gap, though 0.3 above one edge of absorption."}, "notes": ["Coordinates of k are in the reciprocal axes of the conventional cell."], "values": {"band_gap_eV": 4.38, "gap_type": "direct", "valence_top_at": "zone-boundary point k = (0.5, 0, 0)", "conduction_bottom_at": "zone-boundary point k = (0.5, 0, 0)", "least_direct_gap_eV": 4.38, "band_gap_with_spin_orbit_eV": 4.38}, "structure": {"cell": {"a": 6.519, "b": 8.329, "c": 10.781, "beta": 101.46}, "sites": [["C", "4e", 0.0468, 0.204, 0.2842], ["C", "4e", 0.2556, 0.1559, 0.491], ["H", "4e", 0.0508, 0.6955, 0.3093], ["H", "4e", 0.2804, 0.0932, 0.0145], ["H", "4e", 0.3746, -0.0127, 0.6233], ["H", "4e", 0.4378, 0.1853, 0.6678], ["O", "4e", 0.2469, 0.7148, 0.5018], ["O", "4e", 0.3887, 0.5318, 0.6356], ["O", "4e", 0.4194, 0.7168, 0.1875], ["N", "4e", 0.1061, 0.1619, 0.8396], ["N", "4e", 0.2239, 0.19, 0.9564], ["N", "4e", 0.3501, 0.6761, 0.6071], ["N", "4e", 0.3665, 0.1066, 0.5994], ["S", "4e", 0.1296, 0.0331, 0.3703]], "relaxed_in": "r²SCAN+rVV10", "starting_structure": "a measured one from the Crystallography Open Database"}, "ground_state": {"method": "r²SCAN+rVV10", "program": "dft", "energy_above_hull_meV_per_atom": 451, "band_gap_eV": 3.41, "magnetic_order": "none"}, "notes_on_the_results": {"notes": ["Spin–orbit coupling doesn't change the gap in r²SCAN on this structure, and so is taken not to change HSE06's."]}, "run_times": {"this_property": ["HSE06 single point with band energies (56 atoms, 12 k-points, bands at 6 k-points): 37 s on 16 vCPUs (Intel Xeon).", "r²SCAN single point, 2 runs (56 atoms): 17 s (24 k-points) and 25 s (72 k-points) on 16 vCPUs (Intel Xeon).", "r²SCAN single point with band energies, 3 runs (56 atoms, 24 k-points): from 12 s (bands at 18 k-points) to 27 s (bands at 33 k-points) on 16 vCPUs, summing to 60 s.", "r²SCAN+SOC single point with band energies (56 atoms, 24 k-points, with a search for the band edges over many further k-points): 47 s on 16 vCPUs (Intel Xeon).", "Together these used 50 vCPU-minutes.", "Of these, the runs added for a study of the band edges with spin–orbit coupling (methods run: r²SCAN, r²SCAN+SOC) used 40 vCPU-minutes.", "A calculation may also rest on runs that weren't added for it."]}}